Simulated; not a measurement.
{"property": "formation energy and charge levels of a defect in a 2D semiconductor or insulator", "host": "monolayer h-BN (honeycomb)", "formula": "BN", "defect": "Li on a site of B", "symbol": "Li_B", "series": ["Atoms on a site of B, in monolayer h-BN, with what is put in changing", "Monolayers with Li on the site of a cation, with the host changing"], "method": "Plane-wave PAW DFT in our DFT code, on a free-standing monolayer that repeats only in its plane, with no symmetry and no vibrations. r²SCAN+rVV10 made 66 rough relaxations in a cell of 50 sites at one k-point, from different sites, remade bonds, random moves and net spins, and from the lowest neutral shapes among 120 relaxations in a learned potential. The search had no starts from the learned potential PET-MAD. In 3,051 other cases its starts gave a neutral form over 0.1 eV (4% of a typical gap) below the other first starts' in 1.0%, and such a form of another defect in 2.4%. That test covered only neutral states. r²SCAN+rVV10 relaxed the lowest few at each charge in the main cell of 162 sites at Γ, and HSE06, which has no dispersion here, relaxed the lowest few of those, and each charge's shape at the next. r²SCAN+rVV10 also tried HSE06's lowest. rev-vdW-DF2 relaxed only r²SCAN+rVV10's lowest, or failing that HSE06's. Each of these three functionals has its own lattice, which is held. Forces were brought under 0.025 eV/Å. The charges from −2 to +2 were tried. The screened hybrid is a single point on HSE06's structure. It is r²SCAN with a share of exact exchange that follows the sheet's calculated screening, from 18% at short range to 100% at long range. Spin–orbit coupling is only in the values that name it, which are single points with any moment along the normal. Each listed charge's lowest state in the main cell was tested by our DFT code's search for lower electronic states. A charged cell is corrected to a lone defect by our own form of the dielectric-slab correction (after Komsa and others, Phys. Rev. X 4, 031044), with r²SCAN+rVV10's static polarisabilities and the far atoms' potentials.", "lab_check_and_known_error": "This kind missed its lab check for levels, sites and ionisation energies, and passed it for the type of doping. The levels were measured by tunnelling in Mo and W dichalcogenides on substrates, while these sheets are free, and are themselves uncertain by 0.1 to 0.35 eV. With spin–orbit shifts added, HSE06's one-electron levels missed 21 measured depths by 0.30 eV on average (14% of the gap, against a mark of 10%), mostly by being shallower, and ordered 87% of clearly different pairs rightly. Its charge transition levels missed 12 by 0.29 eV (15%), the screened hybrid's by 0.27 (14%), and both ordered only 55% rightly. HSE06 had the measured type of doping in 24 of 26 cases, and the site, shape or spin in 10 of 14, some of them measured on thicker crystals, and two hosts' ionisation energies missed by 3% on average. Before doubtful measurements were set aside those were 25 of 29, 10 of 15 and, for three hosts, 6%. No formation energy was checked against a measurement. In r²SCAN+rVV10, and mostly in Mo and W dichalcogenides, a cell about twice as large moved formation energies and levels by 0.02 eV on average (under 1% of the mean energy or gap), though a shallow carrier's can move by 0.2. In that functional VASP repeated 49 formation energies to 0.02 eV on average (0.7% of their mean size), and 99 levels to under 0.01 eV (0.3% of the gap). In 59 cases from across this kind, a search with three times the starts found an HSE06 state that was over 0.1 eV lower (4% of a typical gap) at 10 of 195 charges, by up to 0.85 eV, though at none in a Mo or W dichalcogenide.", "definitions": "A defect counts as named while its guests stay near their sites and no other atom leaves its own by most of a bond. Other defects of the same atoms, such as swaps, weren't searched in full. Charge transition levels are thermodynamic, between the lowest shapes and spins found at each charge, and include the weakly screened energy of charging a sheet in vacuum. Of the band gaps, only the screened hybrid's and G₀W₀'s have that energy too, so a level just beyond another method's edge (a negative depth) can be inside a free sheet's gap. The screened hybrid's depths can be a few tenths of an eV too large, as its gap is mostly wider than G₀W₀'s and lacks spin–orbit coupling. A substrate or a dielectric would narrow the gap, and make donors and acceptors shallower. A carrier spreads over the cell if its mean weight on the outer half of the atoms is over 60% of that on all. A charge that is only such a carrier isn't counted, and a method that doesn't hold a charge has no value for its levels. A defect that is positive at mid-gap acts as a donor, and one that is negative as an acceptor, while a neutral one may still be a deep trap. There two charges are given where a level lies within 0.1 eV, and a neutral defect's spread carrier counts as given up. The screening length is 2π times the in-plane polarisability. One-electron levels are Kohn–Sham eigenvalues above that method's valence band, aligned by the far atoms with no charge correction. They're among the ten bands on either side of the last filled one, less those that spread over the cell. Without spin or spin–orbit coupling each holds two electrons. HSE06's solid reservoirs have r²SCAN+rVV10's cells, which are scaled to its own minimum unless they hold layers, chains or molecules. In a limit that is rich in one of the host's elements, the monolayer sets the other's, and no further compound is considered. A method in which the monolayer is unstable against its elements has no such limits. Heights count from the bent sheet, and nearest atoms are in Å from the defect's middle, with z along the normal. Moments are Hirshfeld's. A small v is a vacancy.", "notes": ["The bottom of this sheet's conduction band is a weakly bound state near the vacuum level, so depths from it are less sure.", "Li_B(+1) is counted, in r²SCAN+rVV10 and the runs that start from it, with a net spin of 3 μB.", "Li_B(+1) has opposed moments in HSE06, which favours them, so it may be a broken-symmetry stand-in for the true spin state. Its largest moment is 0.7 μB there, and 0.6 in r²SCAN+rVV10.", "Li_B(+1) bends or strains the whole cell, so its energy depends on the cell's size.", "Li_B(-1) bends or strains the whole cell, so its energy depends on the cell's size.", "Li_B(-2) bends or strains the whole cell, so its energy depends on the cell's size.", "At the charge +2, HSE06 didn't hold a further hole at the defect."], "host_values": {"lattice_constants_Å": {"HSE06": [2.495], "r²SCAN+rVV10": [2.499], "rev-vdW-DF2": [2.509]}, "bonds_in_HSE06_Å": {"B–N": [1.44]}, "band_gap_eV": {"HSE06": 5.67, "screened hybrid": 7.72, "r²SCAN+rVV10": 5.21, "rev-vdW-DF2": 4.36, "r²SCAN+rVV10 with spin–orbit coupling": 5.21, "G₀W₀ from r²SCAN, on HSE06's structure": 7.34}, "valence_band_from_the_vacuum_eV": {"HSE06": -6.57, "screened hybrid": -7.85, "r²SCAN+rVV10": -6.04, "rev-vdW-DF2": -5.97, "r²SCAN+rVV10 with spin–orbit coupling": -6.04}, "static_screening_length_in_r²SCAN+rVV10_Å": 8.6, "formation_energy_eV_per_formula_unit": {"HSE06": -2.67, "r²SCAN+rVV10": -2.69, "rev-vdW-DF2": -2.55}}, "formation_energy_when_neutral_eV": {"from bcc Li and α-B": {"HSE06": 7.01, "r²SCAN+rVV10": 6.51, "rev-vdW-DF2": 6.38}, "on the two limits": "They are lower bounds, since a guest's own compounds with the host's elements may form first, which can raise them by several eV.", "B-rich, with Li from bcc Li": {"HSE06": 7.01, "r²SCAN+rVV10": 6.51, "rev-vdW-DF2": 6.38}, "N-rich, with Li from bcc Li": {"HSE06": 4.34, "r²SCAN+rVV10": 3.82, "rev-vdW-DF2": 3.83}}, "charge_with_the_Fermi_level_at_mid_gap": {"HSE06": "0 or -1", "screened hybrid": "0", "r²SCAN+rVV10": "-1", "rev-vdW-DF2": "-1"}, "charges_stable_within_the_gap": {"HSE06": [0, -1, -2], "screened hybrid": [1, 0, -1, -2]}, "charge_transition_levels": [{"transition": "(+1/0)", "caution": "Some of these results are doubtful; see the notes after them.", "from_the_vacuum_eV": {"HSE06": -6.78, "screened hybrid": -6.76, "r²SCAN+rVV10": -6.64, "r²SCAN+rVV10 with spin–orbit coupling": -6.64}, "above_the_valence_band_eV": {"HSE06": -0.22, "screened hybrid": 1.08, "r²SCAN+rVV10": -0.6, "r²SCAN+rVV10 with spin–orbit coupling": -0.6}, "below_the_conduction_band_eV": {"HSE06": 5.88, "screened hybrid": 6.64, "r²SCAN+rVV10": 5.81, "r²SCAN+rVV10 with spin–orbit coupling": 5.8}, "notes_on_the_results": {"caution": ["At the charge +1, r²SCAN+rVV10 has another shape or spin than HSE06, and rev-vdW-DF2 starts from that."]}}, {"transition": "(0/-1)", "from_the_vacuum_eV": {"HSE06": -3.72, "screened hybrid": -3.7, "r²SCAN+rVV10": -3.64, "rev-vdW-DF2": -3.94, "r²SCAN+rVV10 with spin–orbit coupling": -3.64}, "above_the_valence_band_eV": {"HSE06": 2.85, "screened hybrid": 4.14, "r²SCAN+rVV10": 2.4, "rev-vdW-DF2": 2.03, "r²SCAN+rVV10 with spin–orbit coupling": 2.4}, "below_the_conduction_band_eV": {"HSE06": 2.82, "screened hybrid": 3.58, "r²SCAN+rVV10": 2.81, "rev-vdW-DF2": 2.33, "r²SCAN+rVV10 with spin–orbit coupling": 2.81}}, {"transition": "(-1/-2)", "from_the_vacuum_eV": {"HSE06": -1.62, "screened hybrid": -1.63, "r²SCAN+rVV10": -1.47, "rev-vdW-DF2": -1.7, "r²SCAN+rVV10 with spin–orbit coupling": -1.47}, "above_the_valence_band_eV": {"HSE06": 4.95, "screened hybrid": 6.21, "r²SCAN+rVV10": 4.57, "rev-vdW-DF2": 4.27, "r²SCAN+rVV10 with spin–orbit coupling": 4.57}, "below_the_conduction_band_eV": {"HSE06": 0.72, "screened hybrid": 1.51, "r²SCAN+rVV10": 0.63, "rev-vdW-DF2": 0.09, "r²SCAN+rVV10 with spin–orbit coupling": 0.63}}], "agreement_of_the_methods": "HSE06, r²SCAN+rVV10 and rev-vdW-DF2 agree on the sign of the formation energy from the elements, and span 0.63 eV, or 9% of the largest. HSE06, screened hybrid, r²SCAN+rVV10 and rev-vdW-DF2 disagree on its charge at mid-gap, though a level lies close to there. From the vacuum, the 3 functionals' (+1/0) levels span 0.14 eV, or 2% of HSE06's gap. From the vacuum, the 4 functionals' (0/-1) levels span 0.30 eV, or 5% of HSE06's gap. From the vacuum, the 4 functionals' (-1/-2) levels span 0.23 eV, or 4% of HSE06's gap.", "states": [{"charge": 1, "method": "HSE06", "net_spin_μB": 1, "structure": "One Li lies 1.45 Å along the normal from a site of B, with 3 N at 1.99 Å. The sheet bends by 0.6 Å across the cell.", "largest_moments_μB": ["N 0.67", "N 0.67", "N -0.62"], "Bader_charges_e": ["Li +0.90"], "one_electron_levels_in_the_gap_eV": {"HSE06": ["1.25: up, empty, 82% on N, 16% on B", "5.25: up, empty, 42% on Li, 31% on N, 27% on B", "0.92: down, empty, 83% on N, 14% on B", "1.74: down, empty, 80% on N, 18% on B", "5.26: down, empty, 42% on Li, 31% on N, 27% on B"], "r²SCAN+rVV10 with spin–orbit coupling": ["1.31: empty", "1.41: empty"]}, "charge_correction_eV": 0.92, "nearest_atoms": ["Li 0.00 0.00 1.98", "N -1.36 -0.79 0.75", "N 1.38 -0.81 0.79", "N -0.01 1.61 0.80", "B -2.52 0.01 0.39", "B -1.25 -2.19 0.38", "B 2.53 0.00 0.42", "B 1.26 2.19 0.42", "B 1.27 -2.20 0.41", "B -1.27 2.20 0.42", "N 2.48 1.44 0.32", "N -2.49 1.45 0.29", "N 0.01 -2.88 0.28"], "next_states_found": [{"higher_by_eV": {"HSE06": 0.1}, "net_spin_μB": 3, "structure": "One Li lies 1.42 Å along the normal from a site of B, with 3 N at 1.98 Å. The sheet bends by 0.6 Å across the cell."}]}, {"charge": 0, "method": "HSE06", "net_spin_μB": 2, "structure": "One Li lies 1.36 Å along the normal from a site of B, with 3 N at 1.94 Å. The sheet bends by 0.5 Å across the cell.", "largest_moments_μB": ["N 0.51", "N 0.51", "N 0.50"], "Bader_charges_e": ["Li +0.89"], "one_electron_levels_in_the_gap_eV": {"HSE06": ["5.55: up, empty, 38% on N, 37% on B, 25% on Li", "0.24: down, filled, 86% on N, 11% on B", "2.49 (×2): down, empty, 80% on N, 17% on B", "5.54: down, empty, 37% on N, 36% on B, 27% on Li"], "r²SCAN+rVV10 with spin–orbit coupling": ["0.11: filled", "1.63 (×2): empty", "5.13 (×2): empty"]}, "nearest_atoms": ["Li 0.00 0.00 1.82", "N 1.34 -0.77 0.64", "N 0.00 1.55 0.65", "N -1.34 -0.77 0.65", "B 2.50 0.00 0.37", "B 1.25 -2.16 0.37", "B -2.50 0.00 0.37", "B -1.25 2.17 0.37", "B 1.25 2.17 0.37", "B -1.25 -2.17 0.37", "N -2.50 1.44 0.29", "N 2.50 1.44 0.29", "N 0.00 -2.88 0.29"], "next_states_found": [{"higher_by_eV": {"HSE06": 0.27}, "net_spin_μB": 0, "structure": "One Li lies 1.34 Å along the normal and 0.06 Å sideways from a site of B, with 3 N at 1.92 (×2) and 1.97 Å. The sheet bends by 0.5 Å across the cell. Its moments are opposed (a broken-symmetry state), so this isn't a true gap between multiplets."}]}, {"charge": -1, "method": "HSE06", "net_spin_μB": 1, "structure": "One Li lies 1.17 Å along the normal from a site of B, with 3 N at 1.81 and 1.90 (×2) Å. The sheet bends by 0.8 Å across the cell.", "largest_moments_μB": ["N 0.39", "N 0.38"], "Bader_charges_e": ["Li +0.88"], "one_electron_levels_in_the_gap_eV": {"HSE06": ["0.37 (×2): up, filled, 84% on N, 14% on B", "0.62: up, filled, 80% on N, 14% on B, 5% on Li", "0.67: up, filled, 85% on N, 14% on B", "1.60: up, filled, 79% on N, 17% on B", "0.02: down, filled, 81% on N, 18% on B", "0.10: down, filled, 81% on N, 14% on B, 5% on Li", "0.51 (×2): down, filled, 81% on N, 16% on B", "0.96: down, filled, 85% on N, 13% on B", "1.81: down, filled, 78% on N, 18% on B", "3.35: down, empty, 81% on N, 16% on B"], "r²SCAN+rVV10 with spin–orbit coupling": ["0.05: filled", "0.13: filled", "0.42 (×2): filled", "0.53: filled", "0.58: filled", "0.70: filled", "0.83: filled", "0.88: filled", "1.71: filled", "1.86: filled", "2.47: empty"]}, "charge_correction_eV": 0.88, "nearest_atoms": ["Li 0.02 0.01 1.77", "N 1.34 -0.72 0.61", "N 0.04 1.52 0.62", "N -1.47 -0.85 1.18", "B 1.20 -2.13 0.51", "B -1.25 2.11 0.51", "B 2.50 0.01 0.35", "B 1.25 2.16 0.35", "B -2.54 -0.09 0.73", "B -1.35 -2.15 0.73", "N -0.05 -2.87 0.58", "N -2.51 1.40 0.59", "N 2.51 1.45 0.25"]}, {"charge": -2, "method": "HSE06", "net_spin_μB": 0, "structure": "One Li lies 0.95 Å along the normal from a site of B, with 3 N at 1.80 Å. The sheet bends by 1.1 Å across the cell.", "Bader_charges_e": ["Li +0.86"], "one_electron_levels_in_the_gap_eV": {"HSE06": ["0.11: filled, 82% on N, 18% on B", "0.40: filled, 83% on N, 17% on B", "0.49 (×2): filled, 80% on N, 20% on B", "1.23: filled, 74% on N, 15% on B, 11% on Li", "1.44 (×2): filled, 76% on N, 20% on B", "1.88: filled, 82% on N, 15% on B", "2.55 (×2): filled, 78% on N, 17% on B, 5% on Li"], "r²SCAN+rVV10 with spin–orbit coupling": ["0.14 (×2): filled", "0.42 (×2): filled", "0.51 (×4): filled", "1.44 (×6): filled", "1.85 (×2): filled", "2.68 (×4): filled"]}, "charge_correction_eV": 3.6, "nearest_atoms": ["Li 0.00 0.00 1.98", "N 0.00 1.68 1.33", "N 1.45 -0.84 1.31", "N -1.45 -0.84 1.31", "B 1.30 -2.15 0.91", "B -1.30 -2.15 0.91", "B 2.52 -0.05 0.92", "B -2.52 -0.05 0.92", "B -1.22 2.20 0.93", "B 1.22 2.20 0.93"]}], "run_times": ["r²SCAN+rVV10 single point in our DFT code (50 atoms): 9 s on 4 vCPUs (AMD EPYC).", "r²SCAN+rVV10 rough relaxations of the search, up to eight in turn, in our DFT code, 15 runs (50 atoms): 41 to 945 s each on 4 vCPUs (AMD EPYC 9755).", "relaxations with a learned potential, and not DFT (50 atoms): 3 s on one shared H100.", "r²SCAN+rVV10 single point in our DFT code, 6 runs (162 atoms): 28 to 132 s each on 16 vCPUs (AMD EPYC, AMD EPYC 9755, Intel Xeon 6975P-C).", "r²SCAN+rVV10 relaxation in our DFT code, 8 runs (162 atoms): 133 to 347 s each on 16 vCPUs (AMD EPYC 9755).", "HSE06 single point in our DFT code (162 atoms): 16 s on one H200.", "HSE06 relaxation in our DFT code, 13 runs (162 atoms): 20 to 73 s each on one H100.", "HSE06 search for a lower electronic state in our DFT code, 5 runs (162 atoms): 30 to 86 s each on one H100.", "r²SCAN+rVV10 search for a lower electronic state in our DFT code, 4 runs (162 atoms): 202 to 306 s each on 16 vCPUs (AMD EPYC 9755, Intel Xeon Platinum 8488C).", "screened hybrid single point in our DFT code (162 atoms): 33 s on one H200.", "screened hybrid single point with a search for a lower electronic state in our DFT code, 4 runs (162 atoms): 59 to 103 s each on one H100.", "rev-vdW-DF2 single point in our DFT code (162 atoms): 27 s on 16 vCPUs (AMD EPYC).", "rev-vdW-DF2 relaxation with a search for a lower electronic state in our DFT code, 4 runs (162 atoms): 161 to 663 s each on 16 vCPUs (AMD EPYC 9755).", "r²SCAN+rVV10 spin–orbit single point in our DFT code (162 atoms): 14 s on one H200.", "r²SCAN+rVV10 spin–orbit single point with a search for a lower electronic state in our DFT code, 4 runs (162 atoms): 12 to 27 s each on one H100."]}